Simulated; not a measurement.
{"material": "P4₂/mnm TiO₂(100) on Fm-3m ZrN(100)", "what": "A dielectric film's permittivity, and the inverse capacitance of its ideal interface, calculated in r²SCAN+rVV10", "check_against_measurements": "The interface capacitance from this method failed its check against measurements, so it is only an ideal, abrupt interface's and shouldn't be taken for a real device's. On six measured capacitors it did worse than guessing, being about 60 m²/F too low for two of amorphous Al₂O₃, for which sapphire stood in, and from 7 too low to 9 too high for the others. The permittivities were far better than guessing, but also missed the bars that were set beforehand: the static one through a few crystals with soft modes, and the electronic one narrowly.", "cell": {"method": "Both lattices are from r²SCAN+rVV10 in VASP, and the electrode is strained to fit the film. This is the pair's smallest fit, whose faces needn't be those that would grow. The learned potential PET-MAD, with D3's dispersion, relaxed 32 placings and chose the endings and how the two lie. r²SCAN+rVV10 in our DFT code then relaxed the stack to 0.01 eV/Å, within any symmetry that it nearly had, and with the electrode's last 3 Å held where that potential left it. The DFT runs have no spin. It wasn't searched for unstable modes, and nothing tests whether the two would react.", "film": {"bulk_lattice_lengths_A": [4.587, 4.587, 2.957], "atoms": 90, "thickness_between_outer_atoms_A": 22.8, "plane_at_the_interface_before_relaxing": "3 O"}, "electrode": {"bulk_lattice_lengths_A": [4.58, 4.58, 4.58], "atoms": 40, "thickness_between_outer_atoms_A": 9.5, "plane_at_the_interface_before_relaxing": "4 Zr and 4 N", "strain_in_the_plane": "+0.2% and −3.1%"}, "shortest_distance_across": "2.12 Å, from the electrode's Zr to the film's O"}, "with_frozen_ions": {"method": "r²SCAN+rVV10, with electrons and then holes drawn in by a charged sheet over the film. The ions are frozen.", "program": "our DFT code", "no_value": "The gate changed the filling of the film's own levels by more than our limit, which is 2% of the added carriers, with both electrons and holes. That says nothing of a real stack's leakage, since this functional's gaps are too narrow and the levels may belong to the film's cut faces."}, "bulk_crystal": {"method": "The dielectric response of the film's bulk crystal in r²SCAN+rVV10, along the film's normal, at 0 K and in a fixed cell", "program": "our DFT code", "known_error": "Against measurements, the electronic value was 5% too high on average (41 crystals). The static one was a median of 5% off (43), but up to 60% too high where a mode is soft, and over three times too high in rutile.", "warnings": ["Some of these results are doubtful; see the notes after them."], "pressure_at_this_lattice_GPa": -1.0, "static_permittivity": 311.0, "electronic_permittivity": 6.61, "notes_on_the_results": {"warnings": ["The static dielectric tensor may be off by 0.2% because a polar mode is soft. Rerun with .accuracy('high') and without any SCF tolerance, then compare the two tensors."]}}, "structure": {"about": "As relaxed above. The first 90 atoms are the film's.", "cell_in_the_plane_A": [[0.0, 4.587], [-8.872, 0.0]], "symbols": "O Ti O O Ti O O Ti O O Ti O O Ti O O Ti O O Ti O O Ti O O Ti O O Ti O O Ti O O Ti O O Ti O O Ti O O Ti O O Ti O O Ti O O Ti O O Ti O O Ti O O Ti O O Ti O O Ti O O Ti O O Ti O O Ti O O Ti O O Ti O O Ti O O Ti O Zr N Zr N Zr N Zr N Zr N Zr N Zr N Zr N Zr N Zr N Zr N Zr N Zr N Zr N Zr N Zr N Zr N Zr N Zr N Zr N", "positions_A": "-5.92 1.68 40.16; -4.44 2.19 39.19; -5.92 3.38 38.40; -4.44 0.99 37.80; -5.92 4.53 36.95; -4.44 3.71 36.06; -5.92 1.43 35.52; -4.44 2.26 34.63; -5.92 3.23 33.74; -4.44 0.93 33.22; -5.92 -0.02 32.36; -4.44 3.70 31.44; -5.92 1.40 30.93; -4.44 2.29 30.06; -5.92 3.20 29.14; -4.44 0.91 28.63; -5.91 -0.01 27.79; -4.44 3.69 26.84; -5.91 1.39 26.33; -4.44 2.30 25.50; -5.91 3.20 24.54; -4.43 0.91 24.03; -5.92 -0.01 23.23; -4.44 3.70 22.20; -5.88 1.42 21.75; -4.45 2.30 20.94; -5.94 3.21 19.86; -4.40 1.02 19.28; -5.90 0.05 18.73; -4.55 3.85 17.48; -2.96 1.68 40.16; -1.48 2.19 39.19; -2.96 3.38 38.40; -1.48 0.99 37.80; -2.96 4.53 36.95; -1.48 3.71 36.06; -2.96 1.43 35.52; -1.48 2.26 34.63; -2.96 3.23 33.74; -1.48 0.93 33.22; -2.96 -0.02 32.35; -1.48 3.70 31.44; -2.96 1.40 30.93; -1.48 2.29 30.06; -2.96 3.20 29.14; -1.48 0.91 28.63; -2.96 -0.01 27.78; -1.48 3.69 26.84; -2.96 1.39 26.33; -1.48 2.30 25.50; -2.96 3.20 24.53; -1.49 0.91 24.03; -2.96 -0.02 23.22; -1.48 3.70 22.20; -2.96 1.39 21.68; -1.47 2.30 20.94; -2.96 3.23 19.89; -1.52 1.02 19.28; -2.96 4.43 18.60; -1.37 3.85 17.48; 0.00 1.68 40.16; -7.39 2.19 39.19; -8.87 3.38 38.40; -7.39 0.99 37.80; 0.00 4.53 36.95; -7.39 3.71 36.06; -8.87 1.43 35.52; -7.39 2.26 34.63; 0.00 3.23 33.74; -7.39 0.93 33.23; 0.00 -0.02 32.36; -7.39 3.70 31.44; 0.00 1.40 30.93; -7.39 2.29 30.07; 0.00 3.20 29.14; -7.39 0.91 28.63; 0.00 -0.01 27.79; -7.39 3.69 26.84; 0.00 1.39 26.33; -7.39 2.31 25.51; 0.00 3.20 24.54; -7.39 0.92 24.03; 0.00 -0.01 23.23; -7.39 3.72 22.24; -0.04 1.42 21.75; -7.39 2.31 20.95; -8.85 3.21 19.86; -7.39 0.90 19.65; -0.02 0.05 18.73; -7.39 0.21 17.40; -5.18 3.34 6.22; -5.18 1.04 6.00; -5.18 1.04 8.42; -7.39 1.04 8.39; -5.18 3.34 10.66; -5.18 1.04 10.70; -5.20 1.05 13.00; -5.18 3.34 13.06; -5.12 3.35 15.50; -5.18 1.08 15.31; -0.74 3.34 6.22; -0.74 1.04 6.00; -0.74 1.04 8.42; -2.96 1.04 8.39; -0.74 3.34 10.66; -0.74 1.04 10.70; -0.72 1.05 13.00; -0.74 3.34 13.06; -0.79 3.35 15.50; -0.74 1.08 15.31; -7.39 1.04 6.22; -7.39 3.34 6.00; -7.39 3.34 8.42; -0.74 3.33 8.39; -7.39 1.04 10.70; -7.39 3.34 10.73; -7.39 3.32 13.02; -7.39 1.03 13.05; -7.39 1.01 15.39; -7.39 3.26 15.23; -2.96 1.04 6.22; -2.96 3.34 6.00; -2.96 3.34 8.42; -5.18 3.33 8.39; -2.96 1.04 10.71; -2.96 3.34 10.69; -2.96 3.34 12.96; -2.96 1.05 12.98; -2.96 1.05 15.13; -2.96 3.33 15.18"}, "run_times": ["structure search with the learned potential PET-MAD and D3 (130 atoms): 199 s on 16 vCPUs (AMD EPYC).", "r²SCAN+rVV10 relaxation of the stack in our DFT code (130 atoms): 494 s on 16 vCPUs (AMD EPYC).", "r²SCAN+rVV10 gating of the stack with frozen ions in our DFT code, 2 runs (130 atoms): 398 to 483 s each on 16 vCPUs (AMD EPYC).", "r²SCAN+rVV10 dielectric response of the bulk crystal in our DFT code (6 atoms): 30 s on 16 vCPUs (Intel Xeon)."]}